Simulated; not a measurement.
{"formula": "Sr2GdO4", "space_group": "Pbam", "property": "lattice thermal conductivity", "of": {"temperature_K": 600}, "method": {"name": "the phonons' Boltzmann equation with three-phonon, four-phonon and isotope scattering but none by electrons or spins, and wave-like tunnelling between branches, on forces from r²SCAN", "program": "The DFT code, phono3py 4.13 and FourPhonon 1.3, with our own scripts for the force constants", "known_error": "In our test on six metals, against the lattice's part in published calculations that have the electrons' scattering, three came within 15% and three were about 2 to 4 times too high, and four carbides and nitrides that we checked for their high values were 4 to 9 times too high."}, "notes": ["The crystal is taken as perfectly ordered, and any mixing of its elements on one kind of site, as in a solid solution, would usually lower the conductivity, and greatly if their masses differ widely.", "The conductivity is a mean over directions, for the perfect lattice as it is at 0 K, whether or not that survives to this temperature.", "The force constants were fitted to the forces in 100 randomly displaced supercells, without the long-range forces of Born charges, which need a gap.", "The forces are those of the ferromagnetic state that was calculated, at 0 K. Heat that the spins carry is left out, and so is their scattering of phonons. That scattering would lower the lattice's part, above all where the spins are disordered.", "In r²SCAN the crystal has no gap, or one of under 0.1 eV. Heat that electrons carry, which is most of a good metal's, is left out, and so is their scattering of phonons. In our test, InAs, InSb and black phosphorus, whose calculated gaps are under 0.1 eV, came within 13% of their measured conductivities. Cu, TiC and θ-TaN came within 15% of the lattice's part in published calculations that have that scattering, but W was 4 times as high. Al was about 2 to 3.5 times as high as published even without it. TiN, HfN, TaC and NbC, which were checked for their high values, were 4 to 9 times as high as published lattice parts.", "The strongest bonds set the cubic forces' share, which says little of a loosely held atom.", "The carriers' medians are weighted by the heat that each mode carries, and that of the free path needn't be the product of the other two. These medians follow whichever modes still carry the heat, so more scattering can raise them.", "Branches are counted from the lowest at each wavevector.", "The phonons' mesh has 585 wavevectors, and a listed mode's share of the heat is that of all its equivalent wavevectors together. The modes nearest Γ also stand for the longer waves that the mesh misses, so their shares, and those of the lowest frequencies, depend on the mesh.", "Tunnelling between branches is in the conductivity, and is left out of the shares of the heat and of the medians.", "The grains' walls are taken to scatter every phonon. The values by axis within one grain have the bulk crystal's tunnelling.", "An element's sites are numbered in the order in which the structure lists them.", "The heat capacity and the diffusivity too are the vibrations' alone.", "The supercells' electrons are smeared by 0.2 eV, which weakens any anomaly that comes from the Fermi surface.", "Wavevectors q are in the reciprocal axes of the conventional cell.", "The remaining notes are on the crystal's structure and ground state.", "Without a U, r²SCAN can turn an insulating oxide or halide with moments into a metal.", "r²SCAN can give a metal moments that are too large, or that the real one lacks, and can choose the wrong order."], "caution": "Some of these results are doubtful; see the notes after them.", "values": {"conductivity_W_per_m_K": 2.7, "conductivity_by_axis_W_per_m_K": {"a": 2.3, "b": 2.4, "c": 3.4}, "isotopically_pure_conductivity_W_per_m_K": 2.7, "conductivity_in_100_nm_grains_W_per_m_K": 2.2, "conductivity_by_axis_within_one_100_nm_grain_W_per_m_K": {"a": 1.9, "b": 1.8, "c": 2.8}, "frequency_below_which_heat_is_carried_in_100_nm_grains_cm-1": {"50%": 74, "90%": 180}, "percent_of_heat_by_the_lowest_three_branches_in_100_nm_grains": 51, "lattice_thermal_diffusivity_mm2_per_s": 1.1, "isochoric_heat_capacity_MJ_per_m3_K": 2.49, "heat_carriers": {"median_free_path_nm": 11, "median_speed_km_per_s": 2.5, "median_lifetime_ps": 3.9, "percent_of_heat_capacity_that_carries_half_the_heat": 1.1}, "frequency_below_which_heat_is_carried_cm-1": {"50%": 59, "90%": 159}, "percent_of_heat_by_frequency_cm-1": {"0 to 50": 44, "50 to 100": 28, "100 to 150": 16, "150 to 200": 4, "200 to 250": 0, "250 to 300": 2, "300 to 350": 2, "over 350": 3}, "percent_of_heat_by_branch": {"1": 16, "2": 24, "3": 20, "4": 5, "5": 7, "6": 3, "7 to 42": 24}, "modes_that_carry_the_most_heat": [{"branch": 3, "at": "q = (0, 0, 1/13)", "equivalent_wavevectors": 2, "frequency_cm-1": 40, "speed_km_per_s": 5.5, "lifetime_ps": 24, "percent_of_heat": 4.0}, {"branch": 2, "at": "q = (0, 1/5, 0)", "equivalent_wavevectors": 2, "frequency_cm-1": 19, "speed_km_per_s": 2.9, "lifetime_ps": 92, "percent_of_heat": 3.8}, {"branch": 3, "at": "q = (1/9, 0, 0)", "equivalent_wavevectors": 2, "frequency_cm-1": 34, "speed_km_per_s": 5.5, "lifetime_ps": 19, "percent_of_heat": 2.5}, {"branch": 2, "at": "q = (0, 0, 1/13)", "equivalent_wavevectors": 2, "frequency_cm-1": 20, "speed_km_per_s": 2.8, "lifetime_ps": 60, "percent_of_heat": 2.5}, {"branch": 2, "at": "q = (1/9, 0, 1/13)", "equivalent_wavevectors": 4, "frequency_cm-1": 31, "speed_km_per_s": 3.3, "lifetime_ps": 26, "percent_of_heat": 2.4}, {"branch": 3, "at": "q = (0, 1/5, 1/13)", "equivalent_wavevectors": 4, "frequency_cm-1": 50, "speed_km_per_s": 4.8, "lifetime_ps": 10, "percent_of_heat": 2.2}, {"branch": 2, "at": "q = (1/9, 1/5, 1/13)", "equivalent_wavevectors": 8, "frequency_cm-1": 36, "speed_km_per_s": 3.1, "lifetime_ps": 15, "percent_of_heat": 2.2}, {"branch": 3, "at": "q = (0, 1/5, 0)", "equivalent_wavevectors": 2, "frequency_cm-1": 30, "speed_km_per_s": 4.4, "lifetime_ps": 18, "percent_of_heat": 1.8}], "heat_capacity_weighted_anharmonic_linewidth_percent_of_frequency": 5.0, "cubic_forces_at_classical_thermal_displacements_percent_of_harmonic": 29, "four_phonon_percent_of_heat_carrying_phonons_scattering": 12, "tunnelling_percent_of_conductivity": 13}, "structure": {"cell": {"a": 6.186, "b": 10.09, "c": 3.607}, "sites": [["Sr", "4g", 0.0685, 0.3221, 0], ["Gd", "2b", 0, 0, 0.5], ["O", "4g", 0.2278, 0.0477, 0], ["O", "4h", 0.1432, 0.8018, 0.5]], "relaxed_in": "r²SCAN", "starting_structure": "a guess, made by putting other elements into another crystal's structure, and relaxing or resizing it with learned potentials"}, "ground_state": {"method": "r²SCAN", "program": "dft", "energy_above_hull_meV_per_atom": 80, "magnetic_order": "ferromagnetic"}, "notes_on_the_results": {"notes": ["The conductivity would be 12% higher without four-phonon scattering, and 1% lower in the relaxation-time approximation.", "Our own correction for the longest sound waves, which phono3py's mesh samples poorly, gives 12% of the conductivity.", "Tunnelling isn't calculated again for the mean values without four-phonon scattering, with one isotope of each element and in grains, but is held at 0.35 W/(m K).", "By the fitted force constants, the lowest optical mode at Γ is 80 cm⁻¹, moving the atoms mostly along a, with 70% of its kinetic energy on Gd, 16% on O (14% on O1) and 14% on Sr; and the lowest mode of the waves that double the cell, at q = (0, 1/2, 0), is 45 cm⁻¹, moving the atoms mostly along a, with 44% of its kinetic energy on Gd, 41% on Sr and 15% on O.", "At 600 K its phonons are strongly damped. Heat then also shifts their frequencies, which is left out, and can change the value by a third or more.", "A separate calculation of its harmonic spectrum, by frozen waves, found no imaginary mode at its own wavevectors."]}, "run_times": {"this_property": ["Drawing of randomly displaced supercells: 1 s on 4 vCPUs (AMD EPYC).", "r²SCAN single point, 104 runs (spin-polarised): from 41 s (56 atoms, 16 k-points) to 4.0 min (70 atoms, 48 k-points) on 16 vCPUs (AMD EPYC), summing to 2.4 h.", "phono3py and FourPhonon, phonon Boltzmann transport with three-phonon scattering and randomly sampled four-phonon processes, after a fit of force constants to given forces (14 atoms, 585 three-phonon q-points): 3.0 min on 16 vCPUs (Intel Xeon).", "Together these used 39 vCPU-hours."]}}